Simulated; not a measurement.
{"formula": "Sc6Ga2Al", "space_group": "P-62m", "property": "electric field gradients and quadrupole couplings", "method": {"name": "r²SCAN", "program": "dft", "known_error": "In our tests on 74 crystals, none a known magnet or with a U, 83 quadrupole couplings lay typically 10% from the measured ones, but small ones can be far off, and in four salts with nearly degenerate d orbitals Fe's Mössbauer splittings were mostly 1.6 to 3 times too large."}, "notes": ["The gradients are for atoms at rest. Vzz is the tensor's principal value of largest size. A coupling is the size of eQVzz/h, for the isotope's tabulated quadrupole moment Q (Stone, IAEA, INDC(NDS)-0833, 2021). A site's number counts its element's sites in the structure's order.", "The gradients are those of the magnetic state, whose order, uneven filling of the orbitals or slight distortion can give a site a gradient or an asymmetry that the structure's symmetry forbids. Where it makes a site's atoms differ, the largest is given. An NQR line leaves out the hyperfine field of that order, which would split it.", "The remaining notes are on the crystal's structure and ground state.", "r²SCAN can give a metal moments that are too large, or that the real one lacks, and can choose the wrong order."], "caution": "Some of these results are doubtful; see the notes after them.", "values": {"sites": {"Sc1": {"Vzz_1e21_V_per_m2": 0.39, "asymmetry": 0.29, "isotope": "45Sc", "quadrupole_coupling_size_MHz": 2.09, "highest_NQR_line_MHz": 0.445}, "Sc2": {"Vzz_1e21_V_per_m2": -1.45, "asymmetry": 0.1, "isotope": "45Sc", "quadrupole_coupling_size_MHz": 7.69, "highest_NQR_line_MHz": 1.65}, "Ga": {"Vzz_1e21_V_per_m2": 11.4, "asymmetry": 0.0, "isotope": "69Ga", "quadrupole_coupling_size_MHz": 47.2, "highest_NQR_line_MHz": 23.6}, "Al": {"Vzz_1e21_V_per_m2": 2.88, "asymmetry": 0.0, "Vzz_axis": "along c", "isotope": "27Al", "quadrupole_coupling_size_MHz": 10.2, "highest_NQR_line_MHz": 3.06}}}, "structure": {"cell": {"a": 7.923, "c": 3.521}, "sites": [["Sc", "3f", 0.2828, 0, 0], ["Sc", "3g", 0.6127, 0, 0.5], ["Ga", "2c", "1/3", "2/3", 0], ["Al", "1b", 0, 0, 0.5]], "relaxed_in": "r²SCAN", "starting_structure": "a calculated one from the Alexandria database"}, "ground_state": {"method": "r²SCAN", "program": "dft", "energy_above_hull_meV_per_atom": 46, "magnetic_order": "ferromagnetic"}, "notes_on_the_results": {"notes": ["By Löwdin's projections, Al's p orbital along the axis of Vzz holds 0.81 electrons, and the two across it 1.05 each on average. These counts move charge from anions to cations, so they compare only between sites with like neighbours, and to about 0.03 electron. In our tests such counts followed large changes of a gradient, but not always those of about 10%.", "At Sc1, Sc2 and Ga, a coarser mesh of k-points may change the gradient by up to a quarter, or by 0.04 × 10²¹ V/m² where it is small.", "The remaining notes are on the crystal's structure and ground state.", "Another structure of this formula, one from Alexandria in space group Immm, lies 23 meV per atom below the crystal."]}, "run_times": {"this_property": ["r²SCAN single point with electric field gradients, 2 runs (9 atoms, spin-polarised): 75 s (1,152 k-points) and 1.9 min (2,783 k-points) on 16 vCPUs (Intel Xeon).", "r²SCAN single point (9 atoms, 672 k-points, spin-polarised): 4.0 min on 4 vCPUs (Intel Xeon).", "Together these used 67 vCPU-minutes."]}}